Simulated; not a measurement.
{"material": "amorphous SiO₂/largely crystalline HfO₂ with an oxide layer of Gd", "family": "dipole layers between amorphous silica and largely crystalline hafnia", "design": {"dopant": "Gd", "codopant": null, "share": 50}, "added_cations_1e14_per_cm2": {"Gd": 7.26}, "method": "Learned potentials made this structure. NEP89 quenched the two films, and PET-MAD relaxed them, and then, with every mass set to 25 u, melted the middle of the stack at 5000 K, held it at 3200 K for 4.5 ps, cooled it to 1400 K in 9 ps and then to 100 K, and relaxed it. r²SCAN in VASP at 420 eV (PAW, Γ point, dipole correction) then relaxed it for up to 12 steps, towards 0.12 eV/Å. Atoms tagged 0 stayed where the potentials put them, and those tagged 2 moved as one body. A threshold shift is the vacuum step of a blank, which is the same stack with a layer of HfO₂, less this stack's. The learned potential is poor for open 4f shells, so it melted Y in place of Gd, and only the DFT relaxation tells the two apart. There Gd is trivalent, with its 4f electrons held in the core, so their levels are left out of the gap. Our DFT code has no PAW file of Eu, Gd or Yb with 4f in the core, so VASP calculated these cells. The undoped ones are our DFT code's.", "check_against_measurements": "This method missed its check: for six elements, differences between mean shifts were 0.32 V off, where 0.25 was allowed and predicting no change gives 0.44. That supports a large change's direction, and not its size. The other quantities are unchecked. Measured with Gd alone, in other stacks: about −0.35 V from a cap of unknown dose, though +0.11 V without the gate's silicon overlayer (Caraveo-Frescas et al., Applied Physics Letters, 2012).", "limits": "There is no silicon channel, gate metal or fixed charge, and the layer was put at the interface by hand. The potentials have no explicit long-range electrostatics. PET-MAD's energies favour large dipoles more than r²SCAN's do, so it probably exaggerates differences between layers. The slab's free faces can set its gap. The melt's height is fixed by an assumed volume for each oxide, which the added thickness mostly repeats.", "note": "This is one small glass. Its step scatters from glass to glass by 0.6 to 1.2 V, depending on the layer, so only the mean of many is a prediction. A state's shares are of its weight inside VASP's PAW spheres, and another division would give other shares.", "zero_of_the_shifts": "The blank only adds HfO₂ to HfO₂, which should shift nothing, yet its vacuum step lies 0.26 ± 0.05 V from that of the stack with no layer, for an unknown cause. So the zero of these shifts is unsure by about that much, and those from the blank were mostly more negative than the measured ones.", "threshold_shift_of_all_cells_V": {"mean": -0.396, "standard_error": 0.07, "cells": 127, "mean_from_the_stack_with_no_layer": -0.132}, "r2SCAN": {"vacuum_step_hafnia_less_silica_eV": -0.928, "slab_gap_eV": 4.449, "highest_filled_state_shares": {"O": 0.91, "Si": 0.0, "Hf": 0.04, "Gd": 0.05}, "lowest_empty_state_shares": {"O": 0.15, "Si": 0.0, "Hf": 0.85, "Gd": 0.0}, "threshold_shift_V": -0.767, "largest_force_left_eV_per_angstrom": 0.119, "dopants": {"Gd": {"effective_coordination_number": 5.99, "oxygen_bond_angstrom": 2.31, "share_of_its_oxygens_on_Si": 0.44, "share_of_its_oxygens_on_Hf": 0.59}}, "Si_O_Si_bridges": 42, "oxygens_on_one_Si": 12, "O_O_bonds": 0}, "structure_from_the_learned_potentials": {"cell_angstrom": [10.5, 10.5, 29.0], "elements": "O O O O O Si Si O O O O O O O Si O O Si O O O Si Si Si Si O O Si O O O Si O Si O O O O O O O Si O O O Si O Si O O Si Si O O Si O Si O O Si Si O O O Si O Si O O Si O Si O O O O Hf Hf O Hf Hf O O O O O O O O Hf O O Hf Hf O Hf O Hf Hf O O O Hf O Hf Hf O Hf O Hf O O O O Hf O Hf Hf O Hf O Hf O Hf O O O O O O O O O O O O O O O Hf Hf Hf O O O Gd O O O O O Gd O Gd Gd O Gd O O O Gd Gd Gd O", "tags": "00010000110000011110000101110100111110010010011010111110110100111001111021121221221111122221212221111121122211212212122211121112221211222121211211111111111111111111", "positions_angstrom": [[8.595, 2.858, 5.29], [7.49, 2.323, 7.601], [4.572, 2.184, 7.885], [3.983, 6.544, 11.928], [8.938, 7.068, 8.542], [7.246, 3.088, 6.192], [4.482, 1.883, 6.296], [7.182, 4.684, 6.474], [7.834, 2.988, 11.762], [5.48, 10.328, 8.796], [0.291, 10.341, 7.955], [3.583, 8.041, 5.839], [9.866, 8.601, 6.249], [5.073, 6.066, 6.403], [10.054, 2.414, 5.893], [10.053, 4.291, 11.702], [2.17, 4.591, 12.093], [4.958, 1.347, 9.19], [3.594, 0.74, 9.911], [5.875, 2.416, 5.612], [7.478, 7.368, 6.44], [3.532, 6.531, 6.443], [8.811, 2.454, 8.523], [3.907, 8.152, 12.004], [6.568, 6.095, 6.977], [8.78, 3.776, 9.405], [4.158, 8.63, 10.456], [3.513, 4.612, 16.648], [2.935, 6.519, 7.963], [3.524, 4.85, 9.951], [10.207, 0.818, 5.555], [3.209, 9.513, 6.426], [4.857, 4.154, 12.416], [1.392, 7.696, 13.291], [7.498, 4.273, 17.736], [4.198, 6.015, 16.244], [9.063, 1.185, 9.447], [2.65, 5.409, 5.629], [6.499, 6.269, 8.598], [5.974, 2.157, 10.144], [4.184, 0.282, 6.051], [2.167, 3.931, 6.17], [1.057, 5.62, 9.875], [8.343, 9.506, 8.068], [10.048, 2.59, 7.503], [7.684, 6.794, 9.605], [2.34, 8.557, 12.288], [9.527, 10.202, 8.965], [7.959, 5.686, 10.791], [0.786, 3.398, 5.467], [3.748, 4.969, 11.613], [0.84, 10.082, 14.827], [9.557, 9.454, 10.426], [7.331, 8.137, 10.43], [0.873, 5.336, 11.487], [2.064, 4.099, 7.804], [4.022, 9.734, 9.33], [0.227, 0.939, 14.252], [1.741, 9.798, 5.831], [8.59, 4.217, 10.919], [8.673, 8.107, 7.273], [3.147, 9.31, 8.028], [0.331, 8.754, 13.993], [4.877, 8.778, 13.125], [8.164, 9.245, 11.318], [3.262, 2.797, 5.765], [2.335, 5.307, 8.875], [0.518, 6.638, 12.375], [7.374, 0.221, 11.328], [6.72, 1.695, 11.499], [8.146, 8.9, 12.874], [0.245, 10.005, 6.365], [3.778, 2.794, 23.643], [10.109, 4.533, 18.178], [4.828, 0.982, 18.031], [1.337, 2.793, 23.703], [8.638, 0.999, 19.639], [2.486, 4.543, 23.278], [8.986, 8.042, 21.689], [0.836, 9.809, 18.304], [10.398, 6.292, 22.179], [9.027, 9.798, 23.639], [2.316, 2.879, 19.64], [2.126, 1.114, 17.788], [2.413, 10.109, 15.189], [4.765, 9.801, 20.081], [2.32, 9.801, 19.67], [9.026, 2.797, 23.642], [6.585, 2.795, 23.696], [2.485, 1.042, 23.277], [6.266, 1.045, 21.878], [7.601, 6.244, 19.581], [7.732, 4.544, 23.27], [3.477, 4.626, 19.636], [1.337, 9.791, 23.702], [10.4, 2.794, 22.173], [8.989, 1.051, 21.685], [0.798, 2.794, 18.307], [3.536, 1.002, 19.597], [7.558, 9.828, 19.714], [10.316, 6.226, 16.313], [8.27, 4.301, 14.375], [2.486, 8.041, 23.279], [10.004, 3.0, 16.011], [0.773, 6.394, 18.241], [5.148, 6.295, 22.169], [6.262, 4.545, 21.879], [7.733, 8.044, 23.271], [7.616, 9.745, 15.832], [6.131, 2.697, 18.146], [3.738, 1.045, 21.691], [2.322, 6.332, 19.64], [6.586, 6.295, 23.695], [3.779, 9.797, 23.649], [8.589, 8.069, 19.604], [3.737, 8.049, 21.692], [3.598, 8.1, 19.503], [7.735, 1.045, 23.268], [1.014, 1.044, 21.887], [10.401, 9.792, 22.172], [10.133, 6.318, 20.002], [8.662, 4.526, 19.623], [4.877, 2.773, 19.985], [5.148, 2.794, 22.17], [7.45, 8.17, 17.836], [7.568, 6.324, 16.039], [10.087, 1.095, 18.154], [1.012, 4.545, 21.892], [1.339, 6.292, 23.71], [3.782, 6.295, 23.646], [10.03, 8.111, 18.134], [6.587, 9.795, 23.697], [4.826, 6.282, 19.928], [10.136, 9.819, 20.015], [8.983, 4.55, 21.686], [3.735, 4.548, 21.689], [9.027, 6.294, 23.65], [7.562, 2.764, 19.757], [1.014, 8.039, 21.89], [6.275, 9.805, 17.488], [5.148, 9.795, 22.173], [8.91, 4.778, 16.235], [10.154, 2.798, 20.028], [6.264, 8.046, 21.88], [4.624, 4.251, 17.917], [3.554, 8.156, 15.783], [2.087, 8.097, 17.733], [5.784, 2.551, 16.081], [5.801, 1.553, 12.812], [0.027, 9.833, 16.262], [3.251, 3.398, 15.661], [8.974, 7.985, 16.013], [7.974, 1.596, 14.241], [9.663, 2.776, 13.677], [6.17, 6.309, 17.773], [2.166, 4.7, 17.663], [6.233, 3.369, 14.065], [5.074, 9.959, 15.808], [4.824, 8.242, 17.857], [2.26, 7.085, 14.472], [3.726, 1.281, 16.083], [6.532, 10.094, 13.849], [8.951, 1.016, 16.115], [7.44, 1.083, 17.81]]}, "structure_after_r2SCAN": {"cell_angstrom": [10.5, 10.5, 29.0], "elements": "O O O O O Si Si O O O O O O O Si O O Si O O O Si Si Si Si O O Si O O O Si O Si O O O O O O O Si O O O Si O Si O O Si Si O O Si O Si O O Si Si O O O Si O Si O O Si O Si O O O O Hf Hf O Hf Hf O O O O O O O O Hf O O Hf Hf O Hf O Hf Hf O O O Hf O Hf Hf O Hf O Hf O O O O Hf O Hf Hf O Hf O Hf O Hf O O O O O O O O O O O O O O O Hf Hf Hf O O O Gd O O O O O Gd O Gd Gd O Gd O O O Gd Gd Gd O", "tags": "00010000110000011110000101110100111110010010011010111110110100111001111021121221221111122221212221111121122211212212122211121112221211222121211211111111111111111111", "positions_angstrom": [[8.595, 2.858, 5.29], [7.49, 2.323, 7.601], [4.572, 2.184, 7.885], [3.92, 6.547, 11.849], [8.938, 7.068, 8.542], [7.246, 3.088, 6.192], [4.482, 1.883, 6.296], [7.182, 4.684, 6.474], [7.808, 3.047, 11.647], [5.515, 10.314, 8.713], [0.291, 10.341, 7.955], [3.583, 8.041, 5.839], [9.866, 8.601, 6.249], [5.073, 6.066, 6.403], [10.054, 2.414, 5.893], [10.03, 4.337, 11.546], [2.075, 4.67, 12.041], [5.008, 1.328, 9.151], [3.674, 0.714, 9.914], [5.875, 2.416, 5.612], [7.478, 7.368, 6.44], [3.532, 6.531, 6.443], [8.811, 2.454, 8.523], [3.829, 8.142, 11.904], [6.568, 6.095, 6.977], [8.746, 3.828, 9.32], [4.293, 8.628, 10.417], [3.366, 4.818, 16.266], [2.935, 6.519, 7.963], [3.488, 4.82, 9.924], [10.207, 0.818, 5.555], [3.209, 9.513, 6.426], [4.782, 4.152, 12.302], [1.265, 7.799, 13.03], [7.362, 4.418, 17.382], [4.145, 6.168, 15.846], [9.061, 1.189, 9.451], [2.65, 5.409, 5.629], [6.499, 6.269, 8.598], [6.066, 2.131, 10.047], [4.184, 0.282, 6.051], [2.167, 3.931, 6.17], [1.029, 5.674, 9.782], [8.343, 9.506, 8.068], [10.048, 2.59, 7.503], [7.667, 6.834, 9.594], [2.247, 8.569, 11.979], [9.527, 10.202, 8.965], [7.926, 5.734, 10.777], [0.786, 3.398, 5.467], [3.666, 4.979, 11.565], [0.777, 10.228, 14.499], [9.558, 9.462, 10.439], [7.325, 8.175, 10.424], [0.804, 5.404, 11.374], [2.064, 4.099, 7.804], [4.075, 9.72, 9.293], [0.213, 1.082, 13.896], [1.741, 9.798, 5.831], [8.547, 4.268, 10.826], [8.673, 8.107, 7.273], [3.147, 9.31, 8.028], [0.229, 8.914, 13.653], [4.669, 8.74, 13.151], [8.173, 9.245, 11.34], [3.262, 2.797, 5.765], [2.335, 5.307, 8.875], [0.359, 6.725, 12.178], [7.382, 0.222, 11.36], [6.75, 1.724, 11.447], [8.098, 8.862, 12.902], [0.245, 10.005, 6.365], [3.536, 3.001, 23.239], [9.963, 4.776, 17.848], [4.649, 1.205, 17.714], [1.095, 3.0, 23.3], [8.443, 1.203, 19.269], [2.244, 4.75, 22.874], [8.744, 8.249, 21.285], [0.654, 9.978, 17.965], [10.156, 6.499, 21.775], [8.785, 10.004, 23.235], [2.111, 3.108, 19.188], [1.941, 1.284, 17.414], [2.35, 10.232, 14.798], [4.566, 10.0, 19.673], [2.116, 10.017, 19.328], [8.784, 3.004, 23.238], [6.343, 3.002, 23.292], [2.243, 1.249, 22.873], [6.024, 1.252, 21.474], [7.43, 6.404, 19.225], [7.49, 4.751, 22.866], [3.258, 4.839, 19.244], [1.095, 9.998, 23.298], [10.158, 3.001, 21.769], [8.747, 1.258, 21.282], [0.577, 2.982, 17.876], [3.305, 1.221, 19.21], [7.35, 10.018, 19.252], [10.213, 6.418, 15.929], [8.302, 4.459, 14.116], [2.244, 8.248, 22.875], [10.025, 3.17, 15.829], [0.612, 6.628, 17.876], [4.906, 6.502, 21.765], [6.02, 4.752, 21.475], [7.491, 8.25, 22.867], [7.498, 9.904, 15.623], [5.938, 2.888, 17.848], [3.496, 1.252, 21.288], [2.108, 6.527, 19.298], [6.344, 6.502, 23.291], [3.537, 10.004, 23.245], [8.425, 8.227, 19.193], [3.495, 8.256, 21.288], [3.387, 8.3, 19.123], [7.493, 1.252, 22.865], [0.772, 1.25, 21.484], [10.159, 9.999, 21.768], [9.931, 6.561, 19.623], [8.474, 4.699, 19.252], [4.654, 2.986, 19.628], [4.906, 3.001, 21.766], [7.256, 8.293, 17.497], [7.488, 6.466, 15.677], [9.932, 1.256, 17.838], [0.77, 4.752, 21.488], [1.097, 6.499, 23.306], [3.54, 6.502, 23.242], [9.86, 8.31, 17.732], [6.345, 10.002, 23.293], [4.608, 6.481, 19.539], [9.904, 9.993, 19.642], [8.741, 4.757, 21.283], [3.493, 4.755, 21.285], [8.785, 6.501, 23.246], [7.352, 2.959, 19.433], [0.772, 8.246, 21.486], [6.147, 9.958, 17.313], [4.906, 10.002, 21.769], [8.828, 4.982, 15.957], [9.93, 2.997, 19.622], [6.022, 8.252, 21.476], [4.43, 4.41, 17.554], [3.55, 8.326, 15.383], [1.935, 8.299, 17.43], [5.636, 2.729, 15.793], [5.721, 1.629, 12.672], [-0.053, 10.006, 15.906], [3.069, 3.602, 15.29], [8.869, 8.141, 15.371], [7.938, 1.783, 13.969], [9.744, 2.95, 13.479], [6.003, 6.459, 17.426], [2.023, 4.999, 17.255], [6.234, 3.53, 13.882], [4.996, 10.189, 15.551], [4.653, 8.432, 17.516], [2.099, 7.189, 14.22], [3.571, 1.485, 15.726], [6.36, 10.2, 13.718], [8.816, 1.162, 15.845], [7.262, 1.312, 17.485]]}, "run_times": ["melt and quench of 2 cells with the learned potential PET-MAD, 64 runs (164 atoms): 2,354 to 4,982 s each on 4 vCPUs (AMD EPYC, Intel Xeon).", "r²SCAN relaxation in VASP, 128 runs (164 atoms): 1,077 to 14,718 s each on 16 vCPUs (AMD EPYC, Intel Xeon).", "HSE06 single point in VASP, 4 runs (164 atoms): 1,086 to 1,858 s each on 16 vCPUs (AMD EPYC)."]}